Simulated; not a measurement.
{"formula": "KTlBaF6", "space_group": "P-31c", "property": "orbital make-up of the electronic states", "method": {"name": "r²SCAN, with Löwdin's projections of the states", "program": "our DFT code", "known_error": "In our tests on 61 crystals, our DFT code and VASP agreed within 0.05 eV on a centre and 1 point on a share nine times in ten, but another choice of orbitals often changes a share by 10 to 60% of itself, and typically moves a centre by 0.1 eV, or by 0.3 for an early metal's d and 0.7 for a metal's p."}, "notes": ["Our DFT code projects the states on free atoms' orbitals, made orthogonal by Löwdin's method, and our own script averages over energy, so counts and shares are approximate.", "A shell's centre is the mean energy of the middle 80% of its filled states, over all its element's atoms, and its marks are the means around their 10% and 90% points. Its count includes its share of the bonds, so a formally empty shell has one too.", "What a shell has below the lowest energy that is counted, as in the 2s bands of N, O and F, is left out, so its count can be short.", "Energies are from the valence-band top, and states are counted down to −12 eV, or −17 for K 3p, Tl 6s and Ba 5p. A shell may have gaps between its marks, so its centre is a mean and needn't be a level. Weight in a distant band can pull a mark far out, and the centre too.", "The shares of the highest filled and the lowest empty state are means over any states that are degenerate with them. Those within 0.3 eV can differ, since a flatter band nearby can outweigh that state.", "The rest of the states lies in shells that aren't named, such as most elements' outer s, or in no orbital, as between the atoms. At the lowest empty state it is so large that the named shells are a poor description. Most metals' empty p shells aren't projected on, so their neighbours' counts and shares take in part of that weight.", "The empty d shell of Ba is projected on for the shares, and not for the counts.", "The d shell of Ba is wide enough to take in part of the neighbours' states, so its weight in the filled states can be too high.", "These states are calculated without spin–orbit coupling, which would split Ba 5p and Tl 6p.", "The remaining notes are on the crystal's structure and ground state.", "The gap of a halide in r²SCAN is typically 25 to 35% too narrow, by our tests."], "structure": {"cell": {"a": 6.308, "c": 10.481}, "sites": [["K", "2c", "1/3", "2/3", 0.25], ["Tl", "2d", "2/3", "1/3", 0.25], ["Ba", "2b", 0, 0, 0], ["F", "12i", 0.0533, 0.3704, 0.636]], "relaxed_in": "r²SCAN", "starting_structure": "a calculated one from the Alexandria database"}, "values": {"filled_shells": {"K 3p": {"electrons_per_atom": 6.0, "centre_eV": -9.32, "lower_mark_eV": -9.4, "upper_mark_eV": -9.2}, "Tl 6s": {"electrons_per_atom": 0.6, "centre_eV": -4.09, "lower_mark_eV": -4.2, "upper_mark_eV": -4.0}, "Tl 6p": {"electrons_per_atom": 0.5, "centre_eV": -1.99, "lower_mark_eV": -2.8, "upper_mark_eV": -1.4}, "Ba 5p": {"electrons_per_atom": 5.9, "centre_eV": -8.59, "lower_mark_eV": -8.8, "upper_mark_eV": -7.1}, "F 2p": {"electrons_per_atom": 5.7, "centre_eV": -1.01, "lower_mark_eV": -2.6, "upper_mark_eV": -0.3}}, "shares_within_0.3_eV_of_the_valence_band_top_percent": {"F 2p": 88, "Ba 5d": 1, "the rest": 11}, "shares_within_0.3_eV_of_the_conduction_band_bottom_percent": {"Tl 6s": 41, "F 2p": 26, "the rest": 32}, "shares_of_the_highest_filled_state_percent": {"F 2p": 88, "the rest": 12}, "shares_of_the_lowest_empty_state_percent": {"Tl 6s": 37, "F 2p": 23, "the rest": 40}}, "ground_state": {"method": "r²SCAN", "program": "our DFT code", "energy_above_hull_meV_per_atom": 85, "magnetic_order": "none"}, "notes_on_the_results": {"notes": ["The highest energy at which K 3p holds most of the states is −9.28 eV, and the next band begins 0.45 eV above that. The highest energy at which Ba 5p holds most of the states is −8.53 eV, and the next band begins 0.30 eV above that."]}, "run_times": {"this_property": ["Our DFT code, r²SCAN single point with density of states, 2 runs (18 atoms, 75 k-points, 600-point k-mesh for the density of states): 18 s each on 16 vCPUs (Intel Xeon).", "Of these, the runs added for the analysis of the shells (methods run: r²SCAN) used 4.8 vCPU-minutes.", "Of these, the runs added for the analysis of the band edges (methods run: r²SCAN) used 4.8 vCPU-minutes.", "A calculation may also rest on runs that weren't added for it."]}}